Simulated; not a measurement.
{"formula": "CuMg(SO4)2", "space_group": "P2_1/c", "property": "electronic permittivity and Born charges", "method": {"name": "HSE06 perturbation theory, with the ions held, on the structure from r²SCAN, in its magnetic order", "program": "dft", "known_error": "In our tests of HSE06 on 15 magnetic insulators, beside four in which it gave no value or didn't finish, the electronic permittivity was typically 6% from the measured one, and no crystal's mean error was much over 10%, except in two compounds of Eu, whose values were 20 and 51% too high."}, "notes": ["The indices and the reflectance, at normal incidence, hold well below the gap and above the vibrations, and the polarisability is by Clausius and Mossotti's relation. A single permittivity is a mean over directions, and the single index and the reflectance follow from the mean electronic permittivity. The principal indices are listed lowest first, and the birefringence is their spread.", "Tensors have x along a and y in the plane of a and b, and a Born tensor is that of the atom at its site's listed position, with a row for each direction of the field. An element's sites are numbered in the structure's order.", "The structure's stability wasn't tested in HSE06.", "The remaining notes are on the crystal's structure and ground state.", "r²SCAN can choose the wrong magnetic order, or give one to a crystal that really has none."], "caution": "The crystal's structure or ground state is in some doubt; see the notes after the results.", "structure": {"cell": {"a": 4.889, "b": 8.413, "c": 7.909, "beta": 121.6}, "sites": [["Cu", "2a", 0, 0, 0], ["Mg", "2d", 0.5, 0, 0.5], ["S", "4e", 0.1845, 0.1826, 0.7261], ["O", "4e", 0.1268, 0.6389, 0.9448], ["O", "4e", 0.191, 0.1376, 0.2441], ["O", "4e", 0.2373, 0.1206, 0.9156], ["O", "4e", 0.4502, 0.1301, 0.7047]], "relaxed_in": "r²SCAN", "starting_structure": "a calculated one from the Open Quantum Materials Database"}, "values": {"electronic_permittivity": 2.68, "refractive_index": 1.64, "principal_refractive_indices": [1.589, 1.654, 1.668], "birefringence": 0.079, "reflectance_below_the_gap": 0.058, "electronic_polarisability_Å3_per_formula_unit": 11.9, "electronic_permittivity_tensor": [[2.62, 0, -0.12], [0, 2.73, 0], [-0.12, 0, 2.69]], "born_charges_e": [{"site": "Cu", "mean": 2.25, "tensor": [[2.1, 0.26, -0.18], [0.46, 2.34, 0.41], [-0.5, 0.07, 2.29]]}, {"site": "Mg", "mean": 2.33, "tensor": [[2.43, -0.16, -0.25], [-0.02, 2.25, -0.12], [0.26, 0.15, 2.32]]}, {"site": "S", "mean": 3.85, "tensor": [[3.77, 0.31, -0.45], [-0.1, 4.1, -0.1], [-0.09, -0.47, 3.68]]}, {"site": "O1", "mean": -1.43, "tensor": [[-1.53, 0.34, -0.47], [0.33, -1.18, 0.27], [-0.56, 0.22, -1.58]]}, {"site": "O2", "mean": -1.63, "tensor": [[-0.87, 0.2, 0.07], [-0.03, -2.7, -0.08], [-0.04, -0.32, -1.32]]}, {"site": "O3", "mean": -1.55, "tensor": [[-1.41, -0.5, 0.84], [-0.48, -1.31, 0.67], [0.68, 0.6, -1.92]]}, {"site": "O4", "mean": -1.53, "tensor": [[-2.23, 0.53, 0.22], [0.6, -1.2, -0.05], [0.14, -0.04, -1.16]]}]}, "ground_state": {"method": "r²SCAN", "program": "dft", "energy_above_hull_meV_per_atom": 0, "magnetic_order": "antiferromagnetic"}, "notes_on_the_results": {"notes": ["The remaining notes are on the crystal's structure and ground state.", "Without a U, the gap in r²SCAN of a compound with moments on an open d shell can be several times too narrow."]}, "run_times": {"this_property": ["HSE06 single point (24 atoms, 20 k-points, spin-polarised): 42 s on 16 vCPUs (AMD EPYC).", "HSE06 DFPT permittivity and Born charges with their ground state (24 atoms, 20 k-points, further k-points of its own for the field's response, spin-polarised): 5.5 min on 32 vCPUs (AMD EPYC).", "Together these used 3.1 vCPU-hours."]}}